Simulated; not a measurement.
{"formula": "ZrO2", "space_group": "Fm-3m", "property": "the optical frequencies, with the atoms that move in each", "method": {"name": "lattice dynamics at Γ, starting from the crystal as relaxed in HSE06+D3", "program": "our DFT code", "run_in": "HSE06+D3", "as_run": ["Our DFT code calculated the vibrations at Γ by perturbation theory in HSE06+D3, for the relaxed crystal."], "in_general": "The harmonic frequencies at the zone centre of the primitive cell are calculated in the ground state's own method and magnetic order, for a metal or an insulator. They leave out the longitudinal shift, anharmonicity and the rest of the zone, so they can't show that a crystal is stable. Against 15 or more crystals' measurements, r²SCAN's and HSE06's highest frequency was typically 2 or 3% off, more if soft. Our DFT code gives the force constants, or VASP the forces on displaced atoms, from which our own scripts take them. The scripts impose the crystal's symmetry and the acoustic sum rule, and find the modes.", "caveats": ["Pure ZrO₂ is cubic only when very hot. Cubic crystals measured at room temperature usually hold Y or Ca, with O vacancies. This is the pure oxide."]}, "notes": ["Our DFT code calculated the vibrations at Γ by perturbation theory in HSE06+D3, for the relaxed crystal."], "structure": {"cell": {"a": 5.037}, "sites": [["Zr", "4a", 0, 0, 0], ["O", "8c", 0.25, 0.25, 0.25]], "relaxed_in": "HSE06+D3", "starting_structure": "a measured one from the Crystallography Open Database"}, "values": {"lowest_optical_vibration_at_Γ_in_cm⁻¹": 276, "highest_vibration_at_Γ_without_the_longitudinal_shift_in_cm⁻¹": 597}, "notes_on_the_results": {"notes": ["Optical vibrations at Γ in cm⁻¹, each with the element that has the largest share of its kinetic energy: 276 (×3, 74% O), 597 (×3, 100% O). In a polar crystal these are the transverse frequencies.", "Each element's frequency in cm⁻¹, if one of its atoms moved in every primitive cell, all in step, with the other atoms held, as a root mean square over sites and directions: Zr 141 and O 455. That leaves out the forces between an atom and its own copies, the nearest 3.6 Å away, so an atom that moved alone could be far faster. The root mean square of all the frequencies at Γ, with the three acoustic ones as zero, is 380 cm⁻¹."]}, "run_times": {"this_calculation": ["Our DFT code, HSE06+D3 DFPT Γ-point phonons with their ground state (3 atoms, 7×7×7 k-mesh): 23 s on 16 vCPUs (AMD EPYC)."]}}